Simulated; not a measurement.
{"formula": "ScGa3N4", "space_group": "Cm", "property": "point defect", "of": {"defect": "N vacancy", "site": ["N", "2a", 0.057, 0, 0.7067]}, "method": {"name": "r²SCAN supercell at one k-point, searched from several starting structures in PBEsol, corrected for its size, and set against HSE06's band edges, with the energies of the states that are stable or nearly so from a larger supercell of 144 atoms", "program": "VASP 6.6.1, with our DFT code for the band edges and the permittivity, and pydefect 0.10.1 for the correction", "known_error": "Seven anion vacancies' levels were 0.6 eV from measured ones on average; formation energies were 0.5 eV off for Schottky and Frenkel pairs, nearly all in halides, and a like calculation of neutral oxygen vacancies was 0.8 eV off; those tests had no larger supercell."}, "notes": ["The remaining notes are on the crystal's structure and ground state.", "The gap in r²SCAN is typically 20 to 30% too narrow, by our tests."], "caution": "Some of these results are doubtful; see the notes after them.", "structure": {"cell": {"a": 11.922, "b": 3.263, "c": 5.664, "beta": 118.33}, "sites": [["Sc", "2a", 0, 0, 0], ["Ga", "2a", 0.2433, 0, 0.9038], ["Ga", "2a", 0.4974, 0, 0.4916], ["Ga", "2a", 0.7493, 0, 0.4161], ["N", "2a", 0.057, 0, 0.7067], ["N", "2a", 0.3067, 0, 0.3015], ["N", "2a", 0.5645, 0, 0.242], ["N", "2a", 0.8014, 0, 0.8011]], "relaxed_in": "r²SCAN", "starting_structure": "an ordered model of a disordered alloy, made by putting other elements into a structure from the Materials Project or the Crystallography Open Database and relaxing it with the learned potential PET-OMat"}, "values": {"host_band_gap_eV": 3.39, "stable_charges": [3, 2, 1, 0, -1], "further_charges_may_be_stable": true, "transition_levels": [{"charges": "+3/+2", "above_valence_band_eV": 0.64, "below_conduction_band_eV": 2.75}, {"charges": "+2/+1", "above_valence_band_eV": 0.91, "below_conduction_band_eV": 2.48}, {"charges": "+1/0", "above_valence_band_eV": 2.71, "below_conduction_band_eV": 0.68}, {"charges": "0/-1", "above_valence_band_eV": 3.14, "below_conduction_band_eV": 0.25}], "formation_energy_with_fermi_level_at_valence_band_top_eV": {"+3": -2.13, "+2": -1.5, "+1": -0.59, "0": 2.12, "-1": 5.26, "-2": 8.88}, "formation_energy_with_fermi_level_in_mid_gap_eV": 1.11, "growth_for_these_energies": {"favours_the_defect": "most", "chemical_potentials_from_elements_at_0_K_eV": {"N": -1.31}, "in_equilibrium_with": ["the phases into which the crystal would decompose, in its place", "elemental Ga", "solid ScN from the Materials Project"]}, "opposite_growth": {"chemical_potentials_from_elements_at_0_K_eV": {"N": -1.03}, "in_equilibrium_with": ["the phases into which the crystal would decompose, in its place", "N₂ gas at 1000 K and 1 bar"], "adds_to_formation_energy_eV": 0.28}, "unpaired_electrons": {"+3": 0, "+2": 1, "+1": 0, "0": 1, "-1": 0}, "capture_of_a_carrier": {"charge_before": 2, "captures": "electron", "zero_phonon_line_eV": 2.48, "relaxation_energy_eV": 0.75, "mean_phonon_energy_meV": 41, "huang_rhys_factor": 18.5, "classical_barrier_to_nonradiative_capture_eV": 1.0, "emission_peak_if_radiative_eV": 1.73, "emission_width_at_300_K_eV": 0.51}}, "ground_state": {"method": "r²SCAN", "program": "our DFT code", "energy_above_hull_meV_per_atom": 135, "magnetic_order": "none"}, "notes_on_the_results": {"notes": ["Charges from +3 to −3 were calculated, in a supercell of 72 atoms whose images lie 9.8 Å apart. There, at one mean-value k-point, away from Γ, VASP relaxed 41 defect structures with PBEsol, and then, with r²SCAN, the best at each charge that the defect held. A relaxation stops, often at its first step in the second functional, once it is predicted to gain under 4 meV more in the first or 8 meV in the second, and that gain is counted. One that runs out of steps may have up to 50 meV left. The size correction (after Kumagai and Oba) uses a static permittivity of 10.5 to 11.8 by axis. Each of three sites of N had its own search through the charges. The numbers here are for the site N1, on which the defect costs least in r²SCAN, to within 0.1 eV, in mid-gap. Of the four sites that N has, only three were calculated.", "Aligned by the mean electrostatic potential, HSE06's valence-band top lies 0.54 eV below r²SCAN's, and its conduction-band bottom 0.28 eV above r²SCAN's, whose gap is 2.57 eV with the supercell's settings. Unless it is said below, a deep level stays put while those edges move, so its depth changes by that edge's shift.", "With r²SCAN, VASP also relaxed the states that are stable or nearly so in a larger supercell, of 144 atoms whose images lie 12.4 Å apart, and corrected them likewise. That changed their energies by −0.05 eV at +3, +0.01 eV at +2, +0.02 eV at +1, −0.02 eV at 0, −0.11 eV at −1 and −0.12 eV at −2. The results include those changes, while the structures, the relaxation that follows a capture and any other state's energy are the first cell's. Counting from the valence-band top, the first cell alone gave (+3/+2) at 0.57 eV; (+2/+1) at 0.90 eV; (+1/0) at 2.75 eV; (0/−1) at 3.23 eV.", "At a charge of +3, its 3 nearest Ga (at first 1.96 Å away) move about 0.45 Å outwards, and its nearest Sc (at first 2.07 Å away) moves about 0.1 Å inwards. At a charge of +2, with one unpaired electron and 36% of the atoms' spin on one Sc and two Ga, its 3 nearest Ga (at first 1.96 Å away) move about 0.25 Å outwards, and its nearest Sc (at first 2.07 Å away) moves about 0.1 Å inwards. At a charge of +1, its 3 nearest Ga (at first 1.96 Å away) move about 0.05 Å outwards, and its nearest Sc (at first 2.07 Å away) moves about 0.1 Å inwards. At a charge of 0, with one unpaired electron and 44% of the atoms' spin on one Ga and one Sc, its 3 nearest Ga (at first 1.96 Å away) move about 0.05 Å inwards, and its nearest Sc (at first 2.07 Å away) moves about 0.15 Å inwards. At a charge of −1, its 3 nearest Ga (at first 1.96 Å away) move about 0.1 Å inwards, and its nearest Sc (at first 2.07 Å away) moves about 0.2 Å inwards.", "These energies put the crystal 135 meV per atom above its competing phases of other formulas, so it is taken as level with them, which narrows the chemical potentials' range or fixes them.", "At a charge of +2 the defect can capture an electron from the conduction-band bottom, which frees 2.48 eV. The atoms then move, by 3.3 amu^½ Å in mass-weighted distance, and give 0.75 eV to phonons, so the emission peaks at 1.73 eV. Of that relaxation, 0.15 eV is the correction for the cell's size, mostly for the ions' polarisation beyond it. The motion and its forces are only those within the cell. By the forces that set off that motion, the phonons' mean energy is 41 meV, and so the Huang–Rhys factor is 18. That makes the band 0.41 eV wide at half its height in the cold, and 0.51 eV at 300 K. The two states' parabolas cross 1.0 eV up, which is the classical barrier to capture without light. Any error in HSE06's gap passes into these energies. Stiff modes rule the phonons' mean energy, so the Huang–Rhys factor is a lower bound. In our tests in GaN, this method's emission peaks were 0.15 to 0.9 eV too low.", "The levels on the other sites are only for information, and are from r²SCAN's energies in the first supercell, counted from HSE06's valence-band top. On N2 it costs 0.23 eV more in mid-gap, and has (+3/+1) at 1.21 eV; (+1/0) at 3.07 eV; (0/−1) at 3.17 eV. On N3 it costs 0.01 eV less in mid-gap, and has (+3/+2) at 0.19 eV; (+2/+1) at 0.84 eV; (+1/0) at 2.53 eV; (0/−1) at 3.03 eV. Another site is within 0.1 eV of the cheapest somewhere in the gap, and its donor and deepest levels may differ from the reported site's by over 0.25 eV, so the real crystal may have both sites' levels.", "A separate search, for the crystal's doping limits, found this defect lower in the first supercell, with a formation energy at the valence-band top of −2.78 eV at a charge of +3 and 4.95 eV at −1, though perhaps on another site. So a stable charge or a level may be missing or wrong here.", "With the Fermi level at the valence-band top, the formation energy is 13.06 eV at a charge of −3. By these runs that charge is never stable, and in a larger cell the defect may not keep it.", "N₂ is taken as no richer than at 1000 K and 1 bar, and all else is at 0 K. With the Fermi level less than 0.75 eV above the valence-band top its energy is below zero, so it would form until it had pushed the Fermi level back. No growth is in equilibrium with so unstable a crystal. Its own atoms' chemical potentials are on average 0.14 eV higher than those that are used, and one element's may be several times that, which would shift the formation energies, but not the levels.", "At a charge of −2, where it isn't stable, the last carriers may be the band's own, which only so small a cell holds near the defect. The level (0/−1) lies inside r²SCAN's own conduction band, and would leave the gap if it moved with that edge to HSE06's. An element's sites are numbered in the order in which the structure lists them. HSE06 often makes so wide a gap too narrow, by a few tenths of an eV or, in the widest, by over 2 eV, so levels may lie further from one edge or both than is given, and one just inside the true gap may be missed. The edges' error also passes into the formation energies of charged states, and of those with a shallow or localised carrier."]}, "run_times": {"this_property": ["Our DFT code, r²SCAN single point (8 atoms, 96 k-points): 5 s on 4 vCPUs (Intel Xeon 6975P-C).", "Our DFT code, HSE06 single point with band energies (8 atoms, 108 k-points, bands at 4 k-points): 42 s on 16 vCPUs (AMD EPYC).", "Our DFT code, r²SCAN single point with band energies (8 atoms, 225 k-points, bands at 4 k-points): 8 s on 4 vCPUs (AMD EPYC 9R45).", "Our DFT code, r²SCAN DFPT Γ-point phonons, permittivity and Born charges with their ground state (8 atoms, 160 k-points, further k-points of its own for the field's response): 17 s on 16 vCPUs (AMD EPYC).", "pydefect, finite-size charge corrections, 53 runs: 2 to 4 s each on 4 vCPUs, summing to 2.2 min.", "Its runs, timed or not, include those on the perfect crystal, and any on an element, but not those behind its hull of competing phases."]}}